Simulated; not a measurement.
{"formula": "BaSr2IrO6", "space_group": "P2_1/c", "property": "Bader charges", "method": {"name": "r²SCAN, with Bader's analysis of the density", "program": "our DFT code", "known_error": "In our tests on over 100 crystals, our DFT code's and VASP's mean charges of an element differed by 0.01 e in the median, and by about 0.3 e at most, in perchlorates, where our DFT code's match a calculation with all the electrons."}, "notes": ["A Bader charge is not an oxidation state: in a salt it's usually smaller, and in an alloy it also counts how the atoms share the space.", "Our own script averages the atoms' charges, and gives any maximum of the density on a bond between two like atoms of a non-metal or metalloid to those atoms.", "The values leave out spin–orbit coupling.", "The remaining notes are on the crystal's structure and ground state.", "With spin–orbit coupling a gap in r²SCAN is usually too narrow, so it needn't be nearer the real one than the gap without.", "The magnetic orders were compared without spin–orbit coupling, which is strong on Ir, and can change which is lowest.", "r²SCAN can choose the wrong magnetic order, or give one to a crystal that really has none."], "caution": "The crystal's structure or ground state is in some doubt; see the notes after the results.", "values": {"mean_charges_e": {"Ba": 1.56, "Sr": 1.62, "Ir": 2.3, "O": -1.18}, "mean_basin_volumes_Å3": {"Ba": 23.4, "Sr": 17.2, "Ir": 10.7, "O": 14.7}}, "structure": {"cell": {"a": 5.839, "b": 6.31, "c": 10.243, "beta": 123.99}, "sites": [["Ba", "2a", 0, 0, 0], ["Sr", "4e", 0.2205, 0.0475, 0.7345], ["Ir", "2d", 0.5, 0, 0.5], ["O", "4e", 0.1901, 0.1605, 0.4661], ["O", "4e", 0.2609, 0.7487, 0.9114], ["O", "4e", 0.4075, 0.0814, 0.2931]], "relaxed_in": "r²SCAN", "starting_structure": "a calculated one from the Alexandria database"}, "ground_state": {"method": "r²SCAN", "program": "our DFT code", "energy_above_hull_meV_per_atom": 89, "magnetic_order": "antiferromagnetic"}, "notes_on_the_results": {"notes": ["The remaining notes are on the crystal's structure and ground state.", "The ground state's band edges weren't searched for again with spin–orbit coupling, so its gap with that may be too wide.", "Without a U, the gap in r²SCAN of a compound with moments on an open d shell can be several times too narrow."]}, "run_times": {"this_property": ["Our DFT code, r²SCAN single point with Bader charges (40 atoms, 72 k-points, spin-polarised): 85 s on 16 vCPUs (AMD EPYC)."]}}